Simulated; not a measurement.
{"formula": "SmCrS3", "space_group": "Pnma", "property": "effective masses", "method": {"name": "r²SCAN without spin–orbit coupling or phonons, as the bare bands' conductivity masses, averaged over each edge's carriers at 300 K", "program": "Our DFT code and BoltzTraP2 26.3.1", "known_error": "We have no test on magnets, whose masses depend strongly on the functional."}, "notes": ["A carrier's mass is the harmonic mean over directions.", "The distance to the next band is the least at one k-point, among the states within 0.1 eV of the edge.", "Real 4f levels, which are left out, can lie within the gap, and then take the place of a band edge.", "The moments are held in their order, which a real crystal may have lost at 300 K. Another order, even of nearly the same energy, can halve or double a heavy mass.", "The remaining notes are on the crystal's structure and ground state.", "The measured crystal that matches it was made under high pressure, and may be only metastable at normal pressure.", "Sm is calculated as trivalent, with its 4f electrons held in the core, so their moment and levels are left out. Its PAW file is pslibrary's, regenerated with an added f projector that was set by agreement with VASP.", "Sm's empty 4f level may really lie below the conduction band, and narrow the gap.", "r²SCAN can choose the wrong magnetic order, or give one to a crystal that really has none."], "caution": "The crystal's structure or ground state is in some doubt; see the notes after the results.", "values": {"electron_mass_mₑ": 0.52, "electron_masses_by_direction_mₑ": {"along b": 0.35, "along a": 0.57, "along c": 0.82}, "electron_density_of_states_mass_mₑ": 0.53, "effective_density_of_conduction_states_at_300_K_per_cm3": 9.6e+18, "conduction_bottom_at": "Γ", "distance_to_the_next_conduction_band_of_its_spin_eV": 0.4, "hole_mass_mₑ": 0.57, "hole_masses_by_direction_mₑ": {"along b": 0.35, "along a": 0.49, "along c": 2.5}, "hole_density_of_states_mass_mₑ": 0.72, "effective_density_of_valence_states_at_300_K_per_cm3": 1.5e+19, "valence_top_at": "Γ", "distance_to_the_next_valence_band_of_its_spin_eV": 0.0}, "structure": {"cell": {"a": 7.668, "b": 3.749, "c": 13.037}, "sites": [["Sm", "4c", 0.0908, 0.25, 0.1712], ["Cr", "4c", 0.345, 0.25, 0.949], ["S", "4c", 0.1943, 0.25, 0.7894], ["S", "4c", 0.3394, 0.25, 0.5058], ["S", "4c", 0.4833, 0.25, 0.1113]], "relaxed_in": "r²SCAN", "starting_structure": "a calculated one from the Materials Project"}, "ground_state": {"method": "r²SCAN", "program": "our DFT code", "energy_above_hull_meV_per_atom": 0, "magnetic_order_without_4f_moments": "antiferromagnetic"}, "notes_on_the_results": {"notes": ["The remaining notes are on the crystal's structure and ground state.", "Against the structure on which the magnetic orders were first compared, the lowest one's relaxation strains the crystal by up to 1.6% and shifts atoms by up to 0.07 Å.", "Without a U, the gap in r²SCAN of a compound with moments on an open d shell can be several times too narrow."]}, "run_times": {"this_property": ["Our DFT code, r²SCAN single point with band energies, 6 runs (20 atoms, 112 k-points, spin-polarised): from 37 s (bands at 40 k-points) to 3.1 min (bands at 320 k-points) on 16 vCPUs (AMD EPYC), summing to 9.1 min.", "BoltzTraP2, band interpolation and Boltzmann transport (20 atoms, 8 bands, 391 irreducible k-points): 13 s on 4 vCPUs (AMD EPYC).", "Together these used 2.4 vCPU-hours."]}}